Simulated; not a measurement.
{"material": "amorphous Sn₅₄Zn₃₇In₉ oxide", "family": "amorphous oxide semiconductors", "design": {"base": "Sn", "second": "Zn", "second_percent": 37, "third": "In", "third_percent": 9, "fourth": null, "fourth_percent": 0}, "nominal_atomic_percent": {"In": 3.48, "O": 61.32, "Sn": 20.89, "Zn": 14.31}, "method": "One cell of this glass, which learned potentials quenched from the melt and DFT then relaxed. One cell's values scatter about the glass's. Springs kept the hot anions from pairing. So fast a quench leaves more disorder than a real glass has, and the composition may really crystallise or unmix. VASP then calculated the cells in r²SCAN+rVV10 at one k-point, without spin. A cell counts as relaxed if no force is over 0.15 eV/Å. A learned potential proposes how the ions follow a strain or a field, and directions in which it slides are pinned. That can leave one cell's modulus a fifth too high. The moduli are Voigt's averages, an upper bound. Neighbours are counted within 1.32 times the cation's usual distance to its three nearest anions, and their means are over the cations. The mean bond length averages each kind of bond's median. The formation energy is from the elements' crystals and molecules, whose runs had their own cutoff and k-meshes, with no correction. The electrons' responses are plain r²SCAN's. ε∞ is from our DFT code, by perturbation theory on a 3×3×3 mesh, with the cells as VASP had relaxed them. The ions' part of κ is VASP's, with Born charges from a finite field at one k-point. The spectrum is VASP's, of independent electrons on a 3×3×3 mesh, with the empty bands raised by HSE06's shift. Tauc's line is fitted where α is 30,000 to 200,000 per cm, and no gap is given where it ends well below the cells' lowest transitions. The index is at 633 nm, from our DFT code's ε∞, with that spectrum's dispersion.", "check_against_measurements": {"summary": "Against measurements on dense films and bulk glasses of oxides and oxynitrides, this method's mean error, and its root-mean-square error in a change, were: density 1% low and 5% (45 cases); Young's modulus 18% low and 21% (29 cases); index 1% high and 3% (34 cases); dielectric constant κ 3% low and 37% (76 cases); Tauc gap 13% low and 23% (31 cases, and 1 with no value). Over amorphous materials of all sorts, they were 1% high and 2% for 50 bond lengths, and 1% high and 13% for 53 coordination numbers. No formation energy or thermal conductivity was compared. Those cases had ε∞ from VASP's finite field at one k-point, so the index and κ with our DFT code's ε∞ haven't been compared with measurements.", "properties": {"density": {"bar": "met", "least_change_taken_as_resolved": "12%"}, "Young's modulus": {"bar": "missed, with an error in a change of 21% (23% among films), against a bar of 11% and 64% for predicting no change", "least_change_taken_as_resolved": "26%"}, "refractive index": {"bar": "missed, with an error in a change of 4.1% among films, against a bar of 3.5% and 19% for predicting no change", "least_change_taken_as_resolved": "7%"}, "dielectric constant κ": {"bar": "missed, with an error in a change of 37% (45% among films), against a bar of 15% and 90% for predicting no change", "least_change_taken_as_resolved": "57%"}, "mean bond length": {"bar": "missed, with an error in a change of 2.7% among films, against a bar of 2% and 22% for predicting no change", "least_change_taken_as_resolved": "4%"}, "mean coordination number": {"bar": "missed, with an error in a change of 13% (15% among films), against a bar of 10% and 69% for predicting no change", "least_change_taken_as_resolved": "17%"}}}, "atoms_in_the_cell": {"In": 2, "O": 62, "Sn": 22, "Zn": 15}, "density_g_per_cm3": 6.394, "youngs_modulus_gpa": 123.37, "mean_coordination": 5.385, "mean_bond_length_angstrom": 2.06, "formation_energy_ev_per_atom": -1.719, "static_dielectric_constant": 14.577, "refractive_index": 2.127, "bulk_modulus_gpa": 115.132, "shear_modulus_gpa": 46.681, "electronic_dielectric_constant": 4.297, "hse06_gap_between_levels_at_gamma_ev": 2.307, "failures": [], "structure_from_the_learned_potential": {"cubic_cell_side_angstrom": 10.791, "positions_angstrom": {"In": [[7.068, 6.195, 7.484], [0.115, 1.401, 4.871]], "O": [[0.691, 5.265, 7.651], [1.203, 3.692, 5.545], [2.143, 6.747, 9.108], [6.599, 5.743, 0.804], [4.365, 4.44, 10.689], [3.925, 7.444, 7.378], [7.749, 1.692, 7.962], [4.246, 1.475, 0.474], [4.51, 0.346, 3.478], [10.582, 10.064, 4.74], [7.356, 4.852, 3.444], [8.607, 10.666, 9.957], [7.57, 8.145, 10.633], [6.474, 8.043, 7.957], [6.578, 0.376, 0.913], [1.818, 1.791, 3.586], [0.104, 7.028, 5.898], [9.023, 2.014, 5.61], [0.911, 8.721, 0.504], [1.524, 0.357, 1.192], [10.02, 2.195, 3.007], [8.371, 5.067, 6.383], [2.584, 6.266, 5.428], [1.141, 8.969, 7.187], [4.34, 3.222, 2.822], [6.123, 10.236, 9.006], [2.033, 4.615, 3.203], [8.762, 10.201, 7.127], [10.259, 6.687, 10.33], [2.193, 6.324, 0.928], [10.12, 3.009, 8.458], [4.584, 4.42, 5.267], [9.414, 10.154, 1.896], [2.048, 1.792, 8.987], [9.221, 7.239, 2.002], [3.118, 4.009, 8.155], [8.122, 5.446, 9.228], [3.45, 2.124, 6.033], [3.13, 9.714, 9.439], [6.107, 2.244, 5.776], [3.531, 10.45, 6.941], [5.989, 10.099, 6.19], [4.447, 6.22, 2.607], [9.172, 7.76, 7.855], [10.307, 1.774, 0.345], [5.606, 4.852, 8.128], [4.555, 8.449, 4.547], [0.751, 1.263, 6.878], [8.661, 8.09, 4.735], [5.062, 2.168, 8.787], [7.058, 2.28, 2.911], [6.543, 8.493, 2.497], [9.951, 5.107, 3.927], [4.581, 7.263, 10.258], [9.433, 4.565, 0.976], [6.504, 6.848, 5.333], [7.358, 2.889, 10.517], [0.206, 10.519, 9.108], [7.582, 10.59, 4.257], [2.12, 3.384, 0.741], [3.805, 8.932, 1.297], [0.813, 7.45, 3.205]], "Sn": [[1.872, 10.725, 8.017], [4.815, 9.187, 7.81], [10.586, 10.52, 0.251], [2.687, 7.99, 10.537], [0.318, 6.924, 1.331], [7.517, 0.77, 6.086], [8.445, 6.28, 0.334], [0.905, 5.817, 4.461], [3.454, 2.805, 9.941], [3.364, 4.806, 1.666], [5.467, 7.329, 1.267], [4.823, 3.28, 7.048], [6.736, 1.196, 9.743], [7.942, 9.085, 8.847], [6.564, 8.815, 4.566], [10.066, 8.834, 6.275], [1.858, 7.029, 7.149], [8.334, 6.058, 4.616], [2.934, 3.264, 4.465], [0.892, 2.171, 1.787], [5.411, 1.513, 2.134], [1.204, 3.292, 7.577]], "Zn": [[9.719, 0.995, 8.302], [7.648, 9.547, 1.21], [3.229, 10.665, 0.443], [8.837, 3.829, 2.658], [6.145, 3.597, 4.188], [4.441, 0.52, 5.425], [9.991, 6.019, 8.525], [4.008, 5.9, 8.854], [3.798, 9.362, 3.126], [9.31, 3.259, 10.334], [6.347, 4.46, 10.07], [4.462, 6.462, 4.776], [10.005, 8.806, 3.293], [8.776, 3.335, 7.038], [8.477, 0.909, 2.855]]}}, "structure_relaxed_by_dft": {"cubic_cell_side_angstrom": 10.773, "positions_angstrom": {"In": [[7.064, 6.18, 7.457], [0.123, 1.404, 4.858]], "O": [[0.697, 5.25, 7.637], [1.208, 3.685, 5.526], [2.122, 6.744, 9.098], [6.576, 5.705, 0.8], [4.347, 4.453, 10.65], [3.913, 7.432, 7.363], [7.738, 1.684, 7.972], [4.266, 1.495, 0.47], [4.523, 0.339, 3.458], [10.58, 10.056, 4.752], [7.329, 4.869, 3.41], [8.589, 10.606, 9.976], [7.509, 8.105, 10.632], [6.458, 8.025, 7.933], [6.567, 0.37, 0.924], [1.835, 1.78, 3.574], [0.093, 7.009, 5.89], [9.02, 1.999, 5.617], [0.89, 8.7, 0.521], [1.536, 0.359, 1.177], [10.015, 2.188, 3.006], [8.359, 5.065, 6.338], [2.579, 6.258, 5.421], [1.139, 8.957, 7.165], [4.352, 3.228, 2.808], [6.1, 10.21, 9.014], [2.037, 4.607, 3.191], [8.736, 10.178, 7.125], [10.22, 6.708, 10.314], [2.176, 6.311, 0.929], [10.1, 3.008, 8.44], [4.56, 4.42, 5.26], [9.416, 10.132, 1.906], [2.036, 1.783, 8.984], [9.173, 7.21, 2.017], [3.111, 3.989, 8.128], [8.114, 5.416, 9.205], [3.462, 2.103, 6.011], [3.121, 9.696, 9.424], [6.146, 2.298, 5.781], [3.512, 10.418, 6.93], [5.975, 10.094, 6.192], [4.444, 6.239, 2.592], [9.149, 7.735, 7.849], [10.286, 1.768, 0.343], [5.602, 4.842, 8.102], [4.534, 8.464, 4.562], [0.753, 1.268, 6.865], [8.651, 8.094, 4.734], [5.053, 2.162, 8.771], [7.079, 2.291, 2.911], [6.533, 8.486, 2.502], [9.937, 5.079, 3.901], [4.57, 7.263, 10.227], [9.444, 4.556, 0.976], [6.488, 6.843, 5.309], [7.343, 2.88, 10.521], [0.194, 10.491, 9.085], [7.559, 10.581, 4.256], [2.12, 3.383, 0.734], [3.803, 8.926, 1.281], [0.806, 7.431, 3.21]], "Sn": [[1.863, 10.709, 8.007], [4.796, 9.171, 7.821], [10.572, 10.5, 0.251], [2.67, 7.979, 10.533], [0.297, 6.899, 1.34], [7.496, 0.774, 6.086], [8.421, 6.248, 0.336], [0.901, 5.786, 4.464], [3.445, 2.805, 9.921], [3.371, 4.812, 1.659], [5.485, 7.328, 1.24], [4.82, 3.271, 7.028], [6.715, 1.189, 9.743], [7.92, 9.052, 8.844], [6.546, 8.809, 4.562], [10.043, 8.817, 6.271], [1.855, 7.022, 7.138], [8.33, 6.066, 4.569], [2.942, 3.253, 4.449], [0.897, 2.171, 1.779], [5.424, 1.529, 2.138], [1.196, 3.283, 7.559]], "Zn": [[9.7, 0.996, 8.277], [7.654, 9.53, 1.213], [3.257, 10.661, 0.439], [8.787, 3.791, 2.635], [6.142, 3.621, 4.19], [4.394, 0.464, 5.395], [9.985, 6.0, 8.519], [4.0, 5.884, 8.846], [3.782, 9.331, 3.11], [9.298, 3.259, 10.301], [6.331, 4.439, 10.03], [4.454, 6.467, 4.776], [10.016, 8.808, 3.297], [8.743, 3.342, 7.02], [8.478, 0.895, 2.864]]}}, "run_times": ["r²SCAN response to a field in our DFT code, 4 runs (101 to 103 atoms): 28 to 33 s each on one H100."]}